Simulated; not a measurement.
{"formula": "Na3NiIn2O6", "space_group": "C2/m", "property": "orbital make-up of the electronic states", "method": {"name": "r²SCAN+U (U = 2.4 eV on Ni), with Löwdin's projections of the states", "program": "our DFT code", "known_error": "In our tests on eleven compounds of Cr to Ni, VASP's U, which acts on other orbitals than our DFT code's, gave the d states 1 to 9 points more of the valence edge, in one made the lowest empty state another band's, and moved the d states' centre up by up to 0.4 eV and the anion's p down by up to 0.6 in the five where those were compared, while another choice of orbitals often changes a share by 10 to 60% of itself."}, "notes": ["Our DFT code projects the states on free atoms' orbitals, made orthogonal by Löwdin's method, and our own script averages over energy, so counts and shares are approximate.", "A shell's centre is the mean energy of the middle 80% of its filled states, over all its element's atoms, and its marks are the means around their 10% and 90% points. Its count includes its share of the bonds, so a formally empty shell has one too.", "What a shell has below the lowest energy that is counted, as in the 2s bands of N, O and F, is left out, so its count can be short.", "Energies are from the valence-band top, and states are counted down to −12 eV, or −17 for In 5s. A shell may have gaps between its marks, so its centre is a mean and needn't be a level. Weight in a distant band can pull a mark far out, and the centre too.", "The U lowers the filled states of the shell that it acts on and raises the empty ones, so these figures depend on its size.", "The shares of the highest filled and the lowest empty state are means over any states that are degenerate with them. Those within 0.3 eV can differ, since a flatter band nearby can outweigh that state.", "The rest of the states lies in shells that aren't named, such as most elements' outer s, or in no orbital, as between the atoms. Most metals' empty p shells aren't projected on, so their neighbours' counts and shares take in part of that weight.", "These states are calculated without spin–orbit coupling, which would split In 5p.", "The remaining notes are on the crystal's structure and ground state.", "In our tests on oxides, the gap in r²SCAN with a U missed measured ones by 0.5 eV on average, and was about as often too wide as too narrow.", "r²SCAN+U can choose the wrong magnetic order, or give one to a crystal that really has none."], "caution": "The crystal's structure or ground state is in some doubt; see the notes after the results.", "structure": {"cell": {"a": 5.406, "b": 9.53, "c": 5.658, "beta": 108.07}, "sites": [["Na", "2a", 0, 0, 0], ["Na", "4g", 0, 0.337, 0], ["Ni", "2d", 0, 0.5, 0.5], ["In", "4h", 0, 0.1694, 0.5], ["O", "4i", 0.2663, 0, 0.6954], ["O", "8j", 0.2322, 0.341, 0.7146]], "relaxed_in": "r²SCAN+U (U = 2.4 eV on Ni)", "starting_structure": "a calculated one from the Alexandria database"}, "values": {"filled_shells": {"Ni 3d": {"electrons_per_atom": 8.1, "centre_eV": -3.22, "lower_mark_eV": -5.0, "upper_mark_eV": -1.3}, "In 5s": {"electrons_per_atom": 0.6, "centre_eV": -4.84, "lower_mark_eV": -5.6, "upper_mark_eV": -2.9}, "In 5p": {"electrons_per_atom": 0.7, "centre_eV": -3.27, "lower_mark_eV": -4.7, "upper_mark_eV": -1.6}, "O 2p": {"electrons_per_atom": 5.0, "centre_eV": -2.27, "lower_mark_eV": -4.6, "upper_mark_eV": -0.8}}, "shares_within_0.3_eV_of_the_valence_band_top_percent": {"O 2p": 77, "Ni 3d": 19, "In 5p": 1, "the rest": 3}, "shares_within_0.3_eV_of_the_conduction_band_bottom_percent": {"O 2p": 59, "Ni 3d": 35, "In 5p": 2, "the rest": 4}, "shares_of_the_highest_filled_state_percent": {"O 2p": 78, "Ni 3d": 19, "the rest": 2}, "shares_of_the_lowest_empty_state_percent": {"O 2p": 56, "Ni 3d": 36, "In 5p": 3, "the rest": 5}}, "ground_state": {"method": "r²SCAN+U", "program": "our DFT code", "energy_above_hull_meV_per_atom": 41, "magnetic_order": "antiferromagnetic", "kind_of_order_is_decided_in_this_method": false}, "notes_on_the_results": {"notes": ["The remaining notes are on the crystal's structure and ground state.", "The magnetic order is undecided, since the lowest states are too close to rank with confidence.", "The gap depends on the order: in r²SCAN+U and on the same k-points, another state, with a net moment of 1.0 μB per formula unit, has a gap that is 0.16 eV narrower.", "The electrons with a U may settle in several states, and this is the lowest that a search found in this cell."]}, "run_times": {"this_property": ["Our DFT code, r²SCAN+U single point with density of states (24 atoms, 144 k-points, 660-point k-mesh for the density of states, spin-polarised): 6.7 min on 16 vCPUs (Intel Xeon)."]}}